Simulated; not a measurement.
{"formula": "CeYTe3", "space_group": "Cmcm", "property": "refractive index and optical absorption", "method": {"name": "r²SCAN+rVV10 by independent particles, moved to HSE06's gap, without excitons, local fields, phonons or spin–orbit coupling", "program": "dft", "known_error": "In our test on PbTe, whose gap spin–orbit coupling nearly closes, this method falsely made it a solar cell of 28% efficiency."}, "notes": ["Spin–orbit coupling, which is left out, splits a partly filled f shell, and may change the gap and this spectrum markedly.", "The onsets share the error of HSE06's gap. We have no test on such magnets, and in our tests on 44 magnetic insulators of 3d metals HSE06 missed the measured gap by 0.7 eV on average.", "Coordinates of k are in the reciprocal axes of the conventional cell.", "The remaining notes are on the crystal's structure and ground state.", "r²SCAN leaves the 4f electron of trivalent Ce at the Fermi level, which can make an insulator a metal. A partly filled 4f shell has several states in r²SCAN, and a calculation can end in one that is up to 0.1 eV per atom above the lowest.", "Beside the open 4f shell of trivalent Ce, Eu or Yb, the gap in r²SCAN+rVV10 usually opens at the 4f levels, and was 4 to 8 times too narrow in our tests on five oxides.", "With spin–orbit coupling a gap in r²SCAN+rVV10 is usually too narrow, so it needn't be nearer the real one than the gap without.", "r²SCAN+rVV10 can choose the wrong magnetic order, or give one to a crystal that really has none."], "caution": "Some of these results are doubtful; see the notes after them.", "values": {"refractive_index_at_long_wavelengths": 3.0, "electronic_permittivity": 8.99, "refractive_index_at_589_nm": 3.43, "refractive_index_at_589_nm_by_polarisation": {"along a": 3.41, "along b": 3.46, "along c": 3.43}, "birefringence_at_long_wavelengths": 0.141, "birefringence_at_589_nm": 0.094, "abbe_number": null, "onset_of_direct_absorption_at_1_per_μm_eV": 1.26, "onset_above_band_gap_eV": 0.73, "onset_of_direct_absorption_at_10_per_μm_eV": 2.29, "direct_absorption_at_589_nm_per_μm": 6.6, "efficiency_of_an_ideal_solar_cell_0.5_μm_thick_by_direct_absorption_percent": 8.7}, "structure": {"cell": {"a": 4.329, "b": 14.207, "c": 10.812}, "sites": [["Ce", "4c", 0, 0.2494, 0.25], ["Y", "4a", 0, 0, 0], ["Te", "4c", 0, 0.9112, 0.25], ["Te", "8f", 0, 0.3545, 0.5638]], "relaxed_in": "r²SCAN+rVV10", "starting_structure": "a calculated one from the Open Quantum Materials Database"}, "ground_state": {"method": "r²SCAN+rVV10", "program": "dft", "energy_above_hull_meV_per_atom": 12, "magnetic_order": "antiferromagnetic", "kind_of_order_is_decided_in_this_method": false}, "notes_on_the_results": {"notes": ["Spin–orbit coupling takes much of r²SCAN+rVV10's gap, so this spectrum, which lacks it, may be far from the real one.", "Every transition is moved up by 0.64 eV, which makes the least direct gap 1.16 eV, as in HSE06. The band gap in HSE06 is 0.53 eV, and without phonons nothing is absorbed between the two.", "The transition across r²SCAN+rVV10's least direct gap, at the zone-boundary point k = (0, 1, 0), is weak: its Kane energy 2|p|²/m is 0.09 eV, as a mean over polarisations (0.24 along a, 0.03 along b and 0.00 along c). The first transition at that point whose mean Kane energy is 1 eV or more lies 1.53 eV higher.", "Some polarisation reaches 1 per μm at 1.17 eV, and at 1.54 eV all of them do, a spread of 0.37 eV. By axis, it is first reached at 1.17 eV along a, 1.54 eV along b and 1.50 eV along c.", "Up to 8 eV, the mean ε₂, smoothed by 0.1 eV, has peaks of 1.4 at 1.6 eV and 12 at 3.7 eV.", "Light of 589 nm lies above the direct gap, so the index there is the real part of a complex one, which we haven't tested and which can change fast with the wavelength. The mean index rises by 0.0247 from 656 to 486 nm, for an Abbe number of 98.8, which doesn't count, since the crystal absorbs at or near those wavelengths.", "Sunlight (AM1.5G) offers 65.8 mA/cm² above the band gap of 0.53 eV, of which a film 500 nm thick on a mirror, with no reflection at its front, absorbs 37.3 by direct transitions. With only the radiative loss of a perfect absorber with that gap, a film's efficiency would be 8.7%. With so indirect a gap a real film also absorbs with a phonon's help, as silicon does, and could be far more efficient. That is as uncertain as the absorption near the edge.", "The shift exceeds the gap that it corrects, so the strength of the absorption near the edge is uncertain. Where that absorption is strong, the index is uncertain too, even at long wavelengths. In a magnet one shift for all transitions is crude, and those within an ion's own shell, which colour many such crystals, are missing. Its magnetic order, with its orbitals, has less symmetry than the given structure, and so adds to any difference between polarisations. Domains, or warmth, would average that part out. If p, d or f levels of Te form a band edge, spin–orbit coupling mixes them, which can brighten a weak or forbidden transition, though not one that parity forbids, and can shrink the spread between polarisations. r²SCAN+rVV10 misplaces the f levels of Ce, so the transitions from or to them are unreliable.", "The order of its spins splits polarisations that the given structure makes alike, so the spread of the onsets is unsure, and the birefringence may owe something to that order.", "The remaining notes are on the crystal's structure and ground state.", "The magnetic order is undecided, since the lowest states are too close to rank with confidence.", "The gap depends on the order: in r²SCAN+rVV10 and on the same k-points, another state, with a net moment of 1.0 μB per formula unit, has a gap that is 0.07 eV narrower.", "A distortion to a lower symmetry shifts atoms by up to 0.02 Å, which is averaged out in the structure that is given."]}, "run_times": {"this_property": ["HSE06 single point with band energies, 2 runs (10 atoms, 24 k-points, bands at 4 k-points, spin-polarised): 11 to 25 min each on 16 vCPUs (Intel Xeon).", "PBEsol+U single point, 3 runs (10 atoms, 8 k-points, spin-polarised): 29 s to 2.6 min each on 4 vCPUs (Intel Xeon), summing to 3.7 min.", "PBEsol+U search for the lowest filling of the orbitals (10 atoms, 8 k-points, spin-polarised, light settings): 50 s on 4 vCPUs (Intel Xeon).", "r²SCAN+rVV10 single point with independent-particle optics, 2 runs (10 atoms, 108 k-points, spin-polarised): 2.4 min (1 k-point for the optics, 51 empty bands) and 18 min (92 empty bands, k·p interpolation between the k-points) on 16 vCPUs (Intel Xeon).", "Together these used 15 vCPU-hours."]}}